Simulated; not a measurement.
{"step": "SiFN(CH3)2* → N(CH3)2* + SiF*", "face": "Mo₃Si(110)", "about": "Part of a network of reactions for the thermal atomic layer deposition of Mo3Si on itself. The slab was cut from the crystal at rev-vdW-DF2's lattice (a = 4.891 Å), and is 6.7 Å thick, with its lowest 44% of atoms held and Si outermost. In rev-vdW-DF2 it had the lowest surface energy of 15 endings of 5 low-index faces that aren't polar, each in its smallest cell, at chemical potentials midway between those of the film's equilibria with its two neighbouring solids. In rev-vdW-DF2's tests of this slab with Cl, CO and an adatom, a finer k-mesh than the energies' moved an energy of adsorption by up to 0.008 eV (0.5%), a wider cell (where the site was the same) by 0.005 eV (0.3%), and more held layers by 0.05 eV (3.1%), where the percentages are of those energies' mean size.", "method": "Plane-wave PAW DFT in our DFT code. rev-vdW-DF2 made the structures and vibrations, from starts that learned potentials proposed, and r²SCAN+rVV10, optB88-vdW and RPBE are single points on those structures. optB88-vdW is close kin to rev-vdW-DF2, so their agreement shows little, and RPBE has no dispersion, so it binds large fragments too weakly. A star marks what is adsorbed. Each fragment is alone in its cell on a clean face, where a film that grows is crowded and rough. Energies are electronic, with no zero-point energy unless they say so. The slab is Mo48Si24, with its lowest 32 atoms held, in a cell of 1.35 nm² by 22.5 Å, with a dipole correction. Its k-mesh is 2×2 shifted for structures and 3×3 shifted for energies, which are extrapolated from a Gaussian smearing of 0.2 eV. Each energy had a search for lower electronic states. rev-vdW-DF2's also tested for a magnet, and the other methods have spin only where it found one. Wavenumbers are with the slab held still, so by the reduced mass the stretch of a bond to one of its atoms is too low, by up to about half where that atom is much the lighter. Reactants and products are each at their lowest found, and apart, from runs that aren't among those timed here. Atoms count as bonded within 1.22 times the sum of their covalent radii plus 0.1 Å, and hollows of different stacking aren't told apart.", "search": "The learned potential PET-MAD began 18 scans and 40 guesses with the bonds half made, and refined the lowest, which it also tried at 24 other places. Another learned potential climbed from 32 copies of the lowest tops. DFT tried 3 of the lowest paths, and a lower one may exist. Moves between sites and conformers are taken to be faster than the step. One calculator jumped between all these structures, which is the likely cause of any warning on its trajectory's energy.", "known_errors": ["Against 15 barriers of small molecules on Ru, Rh, Ir and NiAl, derived from measurements (three are those of functionals that match molecular beams, one of them RPBE), the mean absolute error was 0.41 eV (46% of the mean size) in rev-vdW-DF2, 0.50 (55%) in r²SCAN+rVV10, 0.35 (39%) in optB88-vdW and 0.16 (18%) in RPBE. On average rev-vdW-DF2 put the 7 from the gas 0.56 eV (77%) too low, the 5 splittings on the surface 0.29 eV (31%) too low and the 3 recombinations 0.28 eV (22%) too high. In rev-vdW-DF2, 29 differences between them of over 0.2 eV (0.87 on average) were 58% off, and 86% had the right sign. So rev-vdW-DF2 missed our pass mark (0.2 eV and 25%, with differences under 50% off and 85% right in sign). RPBE met it. Trends between faces are barely tested. No measured case had a halogen, a precursor or a large ligand, or was on Mo or a silicide.", "A random 162 steps were searched again on PET-MAD alone, about three times as hard and from another seed. In rev-vdW-DF2 its top was over 0.1 eV lower (about 14% of a typical barrier) in 24, and that much higher in 11. Only 10 of the lower ones were converged saddles that lead to the products, and those were at most 0.5 eV lower.", "As a test of the program alone, VASP made r²SCAN+rVV10 single points on the same structures for 1099 steps of smaller fragments without spin. Its barriers differed from our DFT code's by a mean 0.004 eV (0.6% of their mean size), and by at most 0.03."], "outcome": "The top is a saddle that was converged on DFT's forces, with a negative curvature along its mode. DFT relaxations from its two sides gave the structures before and after it. Those could stop at 0.05 eV/Å, so either may be a shelf and no true minimum.", "top_above_the_reactants_eV": {"rev-vdW-DF2": 0.77, "r²SCAN+rVV10": 0.74, "optB88-vdW": 0.87, "RPBE": 0.68, "range": "0.19 eV, 25% of their mean size (0.13 eV without RPBE)"}, "reaction_energy_eV": {"rev-vdW-DF2": 0.38, "r²SCAN+rVV10": 0.4, "optB88-vdW": 0.43, "RPBE": 0.34, "range": "0.09 eV, 23% of their mean size (0.05 eV without RPBE)", "signs": "agree"}, "rates": {"about": "By transition-state theory, at kT/h over the highest in free energy of the top and the two sides, with no tunnelling, diffusion or count of equivalent paths. Where two fragments meet, a constant is per site, and is to be multiplied by both coverages. The adsorbate's atoms vibrate harmonically on a rigid slab, with imaginary modes and those under 50 cm⁻¹ raised to that, which understates the entropy of what is loosely bound.", "°C": [200, 300, 400], "forward": {"rev-vdW-DF2_zero_point_change_to_the_top_eV": -0.06, "rev-vdW-DF2_prefactor_over_the_top_at_300_°C_per_s": "5.1e+13", "log10_rate_constant_per_s": {"rev-vdW-DF2": [6.1, 7.5, 8.5], "r²SCAN+rVV10": [6.3, 7.7, 8.7], "optB88-vdW": [5.1, 6.6, 7.7], "RPBE": [7.1, 8.3, 9.2], "range": [2.0, 1.7, 1.5], "range_without_RPBE": [1.2, 1.1, 1.0]}}, "backward": {"rev-vdW-DF2_zero_point_change_to_the_top_eV": -0.03, "rev-vdW-DF2_prefactor_over_the_top_at_300_°C_per_s": "2.2e+13", "log10_rate_constant_per_s": {"rev-vdW-DF2": [9.4, 10.2, 10.7], "r²SCAN+rVV10": [9.9, 10.5, 11.0], "optB88-vdW": [8.9, 9.7, 10.3], "RPBE": [10.0, 10.6, 11.1], "range": [1.1, 0.9, 0.8], "range_without_RPBE": [1.0, 0.8, 0.7]}}}, "in_rev-vdW-DF2": {"apart": {"SiFN(CH3)2*": "N to 1 Mo; Si to 2 Mo and 1 Si", "N(CH3)2*": "N to 1 Mo and 1 Si", "SiF*": "Si to 2 Mo and 2 Si"}, "along_the_path": {"before": {"eV_against_the_top_on_the_structures_mesh": -0.48, "parting_N5–Si10_Å": 1.93, "bonded": "N to 1 Si; Si to 3 Mo and 2 Si"}, "top": {"eV_against_the_top_on_the_structures_mesh": 0.0, "parting_N5–Si10_Å": 2.79, "bonded": "N to 1 Si; Si to 3 Mo and 3 Si"}, "after": {"eV_against_the_top_on_the_structures_mesh": -0.31, "parting_N5–Si10_Å": 3.91, "bonded": "N to 1 Mo and 1 Si; Si to 3 Mo and 3 Si"}}, "at_the_top": {"bonds_to_the_slab_Å": {"N5–Si(s)": [1.78], "Si10–Mo(s)": [2.41, 2.72, 2.73], "Si10–Si(s)": [2.53, 2.82, 2.83]}, "own_bonds_Å": {"C1–N5": 1.46, "N5–C6": 1.46, "Si10–F11": 1.63}, "bader_charge_e": -0.78, "bader_charges_e": {"C1": 0.33, "N5": -1.4, "C6": 0.33, "Si10": 0.78, "F11": -0.87}, "work_function_eV": {"clean": 4.7, "with_it": 4.53}, "d_band_centre_of_the_bonded_atoms_when_clean_eV": -0.36, "largest_move_of_a_slab_atom_Å": 0.19, "wavenumbers_cm-1": "141i 65 78 98 106 130 176 185 198 247 268 274 292 515 798 932 1037 1068 1111 1145 1230 1383 1405 1417 1430 1434 1453 2878 2887 2939 2948 2989 3001", "structure_Å": "C1 0.00 0.00 2.53; H2 -0.36 -0.73 1.79; H3 -0.72 0.03 3.36; H4 0.97 -0.35 2.93; N5 0.10 1.32 1.92; C6 0.45 2.35 2.89; H7 1.43 2.16 3.35; H8 -0.31 2.38 3.69; H9 0.47 3.34 2.40; Si10 -2.34 2.07 0.81; F11 -2.76 1.96 2.38; Si(s) 0.37 1.61 0.18; Mo(s) -1.64 0.86 -1.52; Mo(s) -3.68 2.29 -1.56; Mo(s) -1.21 3.64 -0.62; Si(s) -3.60 4.48 0.01; Si(s) -3.71 0.08 0.07"}}, "run_times": ["a search for a fragment's poses with the learned potential PET-MAD (83 atoms): 637 s on 16 vCPUs (AMD EPYC).", "a search for a step's saddles with the learned potential PET-MAD (83 atoms): 592 s on 16 vCPUs (AMD EPYC).", "rev-vdW-DF2 search for a saddle and its ends in our DFT code, with the learned potential PET-MAD choosing the steps, 2 runs (83 atoms): 423 to 676 s each on 16 vCPUs (AMD EPYC, Intel Xeon).", "rev-vdW-DF2 relaxation of a slab in our DFT code (72 atoms): 31 s on 16 vCPUs (AMD EPYC).", "rev-vdW-DF2 single point on a slab in our DFT code, with a search for lower electronic states, 3 runs (72 to 83 atoms): 19 to 297 s each on 16 vCPUs (AMD EPYC).", "r²SCAN+rVV10 single point on a slab in our DFT code, with a search for lower electronic states, 2 runs (72 to 83 atoms): 95 to 145 s each on 16 vCPUs (AMD EPYC).", "optB88-vdW single point on a slab in our DFT code, with a search for lower electronic states, 2 runs (72 to 83 atoms): 30 to 48 s each on 16 vCPUs (AMD EPYC).", "RPBE single point on a slab in our DFT code, with a search for lower electronic states, 2 runs (72 to 83 atoms): 37 to 39 s each on 16 vCPUs (AMD EPYC).", "searches for saddles and their ends with a learned potential, and not DFT (83 atoms): 10 s on one shared H100.", "rev-vdW-DF2 force constants of an adsorbate by finite differences in our DFT code, 2 runs (83 atoms): 478 to 1,521 s each on 16 vCPUs (AMD EPYC, Intel Xeon)."]}